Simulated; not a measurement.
{"formula": "K2InVBr6", "space_group": "P-1", "property": "magnetic ground state among collinear orders", "method": {"name": "r²SCAN+U+rVV10 (U = 1 eV on V)", "program": "dft", "known_error": "On oxides and halides with a U in our tests, it told rightly whether a magnet has a net moment or is an antiferromagnet in 158 of 184, missed measured ordered moments by 0.3 μB on average, and gave an order to 10 of 11 that really have none. Its competing phases and elements may have used any of our builds. Put on one zero, their energies agreed within 0.13 meV per atom in nine of ten, but about one magnetic run in fifty ended in another state."}, "notes": ["The moments are spins alone, and a site's is that within a sphere whose radius is about 0.4 of its atom's shortest bond.", "In our tests on five chlorides and bromides, the gap in r²SCAN with a U was up to 1.5 eV too narrow.", "With a U, an order of the d orbitals can distort a crystal far more than it really does."], "caution": "Some of these results are doubtful; see the notes after them.", "structure": {"cell": {"a": 7.178, "b": 7.531, "c": 7.838, "alpha": 93.64, "beta": 116.57, "gamma": 116.34}, "sites": [["K", "2i", 0.465, 0.2216, 0.7254], ["In", "1a", 0, 0, 0], ["V", "1g", 0, 0.5, 0.5], ["Br", "2i", 0.0602, 0.7898, 0.3288], ["Br", "2i", 0.1668, 0.3645, 0.339], ["Br", "2i", 0.4347, 0.7505, 0.8118]], "relaxed_in": "r²SCAN+U+rVV10 (U = 1 eV on V)", "starting_structure": "a calculated one from the Alexandria database"}, "values": {"magnetic_order": "antiferromagnetic", "kind_of_order_is_decided_in_this_method": true, "net_moment_μB_per_formula_unit": 0.0, "site_moments_μB": {"V": [1.96, -1.96]}, "list_of_orders": [{"order": "the ground state's order (spins opposed in none of the V–V pairs at 7.17 Å, none at 7.52 Å and all at 7.86 Å)", "energy_meV_per_magnetic_atom": -7.8}, {"order": "spins opposed in all of the V–V pairs at 7.17 Å, none at 7.52 Å and all at 7.86 Å", "energy_meV_per_magnetic_atom": -6.1}, {"order": "spins opposed in all of the V–V pairs at 7.17 Å, all at 7.52 Å and all at 7.86 Å", "energy_meV_per_magnetic_atom": -6.0}, {"order": "spins opposed in none of the V–V pairs at 7.17 Å, all at 7.52 Å and none at 7.86 Å", "energy_meV_per_magnetic_atom": -5.9}, {"order": "parallel spins", "energy_meV_per_magnetic_atom": 0}]}, "ground_state": {"method": "r²SCAN+U+rVV10", "program": "dft", "energy_above_hull_meV_per_atom": 122}, "notes_on_the_results": {"notes": ["By their coarse meshes of k-points, the list's energies can be several meV off.", "The crystal's relaxation began in space group R3 with 10 atoms in the primitive cell, and didn't keep that symmetry.", "Spins are parallel out to 7.76 Å, and opposed in all of the V–V pairs at 7.84 Å and in all at 7.91 Å. The spins form alternating (001) layers, 6.6 Å apart. With its spins parallel, the net moment is 2.00 μB per formula unit, which counts the spin outside the spheres too.", "This is the lowest state found from 13 collinear starts. The list's distances and energies, per V, are from rougher runs with fewer k-points, on the structure relaxed from parallel spins. With the two compared states relaxed and with the full k-points, this state lies 8.3 meV per V below parallel spins. The list leaves out further states, from −5.9 up.", "The electrons with a U may settle in several states, and this is the lowest that a search found in this cell. The orbitals with a U have less symmetry than the starting structure, and the atoms were free to follow. A run that starts from free atoms' orbitals, with high parallel spins, ends instead in a metal. That lies 27 meV per atom above the lowest state that a search of the orbitals finds, with both on a starting guess that a learned potential had relaxed and DFT hadn't."]}}